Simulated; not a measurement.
{"formula": "IrSb2", "space_group": "P2_1/c", "property": "point defect", "of": {"defect": "interstitial H"}, "method": {"name": "r²SCAN supercell at one k-point, searched from several starting structures in PBEsol, corrected for its size, and set against HSE06's band edges", "program": "VASP 6.6.1, with our DFT code for the band edges and the permittivity, and pydefect 0.10.1 for the correction", "known_error": "Hydrogen's levels were 0.07 eV from measured ones on average in eight semiconductors; formation energies were 0.5 eV off for Schottky and Frenkel pairs, nearly all in halides, and a like calculation of neutral oxygen vacancies was 0.8 eV off."}, "notes": ["Charges from +1 to −1 were calculated, in a supercell of 48 atoms whose images lie 9.8 Å apart. There, at one mean-value k-point, away from Γ, VASP relaxed 14 defect structures with PBEsol, and then, with r²SCAN, the best at each charge that the defect held. A relaxation stops, often at its first step in the second functional, once it is predicted to gain under 4 meV more in the first or 8 meV in the second, and that gain is counted. One that runs out of steps may have up to 50 meV left. The size correction (after Kumagai and Oba) uses a static permittivity of 29 to 31 by axis.", "H₂ is taken as no richer than at 1000 K and 1 bar, and all else is at 0 K.", "Only its likeliest places were calculated, so a lower one may have been missed. Only the nearest neighbours are listed, so longer bonds may be left out."], "caution": "The crystal's structure or ground state is in some doubt; see the notes after the results.", "structure": {"cell": {"a": 6.647, "b": 6.594, "c": 6.746, "beta": 114.76}, "sites": [["Ir", "4e", 0.2287, 0.0007, 0.21], ["Sb", "4e", 0.1555, 0.6372, 0.3225], ["Sb", "4e", 0.3505, 0.1338, 0.6223]], "relaxed_in": "r²SCAN", "starting_structure": "a calculated one from the Materials Project"}, "values": {"host_band_gap_eV": 0.76, "stable_charges": [1, -1], "further_charges_may_be_stable": true, "transition_levels": [{"charges": "+1/-1", "above_valence_band_eV": 0.63, "below_conduction_band_eV": 0.13}], "formation_energy_with_fermi_level_at_valence_band_top_eV": {"+1": 1.03, "0": 1.75, "-1": 2.3}, "formation_energy_with_fermi_level_in_mid_gap_eV": 1.41, "growth_for_these_energies": {"favours_the_defect": "most", "chemical_potentials_from_elements_at_0_K_eV": {"H": -0.71}, "in_equilibrium_with": ["H₂ gas at 1000 K and 1 bar"]}, "capture_of_a_carrier": {"charge_before": -1, "captures": "hole", "zero_phonon_line_eV": 0.55, "relaxation_energy_eV": 0.14, "mean_phonon_energy_meV": 15, "huang_rhys_factor": 9.5, "classical_barrier_to_nonradiative_capture_eV": 0.28, "emission_peak_if_radiative_eV": 0.41, "emission_width_at_300_K_eV": 0.21}}, "ground_state": {"method": "r²SCAN", "program": "our DFT code", "energy_above_hull_meV_per_atom": 0, "magnetic_order": "none"}, "notes_on_the_results": {"notes": ["Aligned by the mean electrostatic potential, HSE06's valence-band top lies 0.16 eV below r²SCAN's, and its conduction-band bottom 0.04 eV above r²SCAN's, whose gap is 0.55 eV with the supercell's settings. These values leave out spin–orbit coupling, which widens the ground state's gap by 0.04 eV. Unless it is said below, a deep level stays put while those edges move, so its depth changes by that edge's shift.", "The level (+1/−1) takes more than one electron at once, but there the charge 0 lies 0.08 eV higher, so near that a negative U isn't shown.", "At a charge of +1, it has 1 Ir at 1.63 Å. At a charge of −1, it has 1 Ir at 1.62 Å.", "At a charge of −1 the defect can capture a hole from the valence-band top, which frees 0.55 eV. The atoms then move, by 3.4 amu^½ Å in mass-weighted distance, and give 0.14 eV to phonons, so the emission peaks at 0.41 eV. By the forces that set off that motion, the phonons' mean energy is 15 meV, and so the Huang–Rhys factor is 9.5. That makes the band 0.11 eV wide at half its height in the cold, and 0.21 eV at 300 K. The two states' parabolas cross 0.28 eV up, which is the classical barrier to capture without light. Any error in HSE06's gap passes into these energies. This capture is at the level (0/−1), 0.55 eV above the valence-band top and 0.21 eV below the conduction-band bottom. That isn't among the levels above, since the state at a charge of 0 misses being stable by 0.08 eV where it comes nearest. In that state, with one unpaired electron and 48% of the atoms' spin on five Ir and two Sb, it has 1 Ir at 1.63 Å. Stiff modes rule the phonons' mean energy, so the Huang–Rhys factor is a lower bound. In our tests in GaN, this method's emission peaks were 0.15 to 0.9 eV too low.", "In r²SCAN the lowest state at a charge of −1 came from the proton's own structure, and lies 0.38 eV below the best from the other starting structures. From +1 to that state the H stays bonded to Ir, and one Ir–Ir bond lengthens from 3.20 to 3.64 Å.", "The remaining notes are on the crystal's structure and ground state.", "An estimate puts this formula's other structure higher. It rests on a stored DFT result in ABINIT's r²SCAN, shifted by a fit to the scale of our DFT code's r²SCAN. Only the shift depends on a structure that a learned potential relaxed.", "Without spin–orbit coupling, a narrow gap in r²SCAN of a compound of Sb, Te, Hg or Tl can be too wide as well as too narrow."]}, "run_times": {"this_property": ["Our DFT code, r²SCAN single point (12 atoms, 32 k-points): 9 s on 4 vCPUs (AMD EPYC).", "Our DFT code, HSE06 single point with band energies (12 atoms, 64 k-points, bands at 8 k-points): 5.0 min on 16 vCPUs (AMD EPYC).", "Our DFT code, r²SCAN single point with band energies (12 atoms, 72 k-points, bands at 4 k-points): 14 s on 4 vCPUs (AMD EPYC).", "Our DFT code, r²SCAN DFPT Γ-point phonons, permittivity and Born charges with their ground state (12 atoms, 96 k-points, 288-point k-mesh for the density and further k-points of its own for the field's response): 4.4 min on 16 vCPUs (AMD EPYC).", "pydefect, finite-size charge corrections, 16 runs: 2 to 3 s each on 4 vCPUs (Intel Xeon), summing to 34 s.", "Its runs, timed or not, include those on the perfect crystal, and any on an element, but not those behind its hull of competing phases."]}}